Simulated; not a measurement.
{"formula": "Y2CoZn3", "space_group": "Cm", "property": "relaxed structure and formation energy", "method": {"name": "r²SCAN", "program": "dft", "known_error": "On magnetic metals in our tests, it missed measured formation enthalpies by 0.08 eV per atom and volumes by 2% on average. Its competing phases and elements may have used any of our builds. Put on one zero, their energies agreed within 0.13 meV per atom in nine of ten, but about one magnetic run in fifty ended in another state."}, "notes": ["A learned potential took the relaxation's first steps, and DFT finished it. No distortion of lower symmetry was looked for, except any that an order of spins or orbitals brings, so the crystal may be unstable against one.", "The hull is built from a list of measured and predicted phases of these elements, in the same method. Most of those were relaxed by a learned potential and then loosely by DFT, which in a few left the potential's cell as it was.", "In our tests the cohesive energies of 22 transition metals missed by 0.4 eV per atom on average, and a compound carries its elements' errors in proportion.", "The states at the Fermi level are averaged over about 0.1 eV.", "A label such as Y1 counts that element's sites, in the structure's order.", "The formation energy is relative to hcp Y (ferromagnetic in r²SCAN, unlike the real metal; the moments lower that metal by about 40 meV per Y atom), ferromagnetic fcc Co (lower in r²SCAN than its usual form) and hcp Zn.", "Our list of phases has no other structure of this formula, so none was compared.", "r²SCAN puts the magnetic metals Cr, Fe and Co too low in energy beside many of their compounds, so one that has been made can seem unstable, most of all where that element is among its competing phases. In our tests, the formation energies of CoSb, Co₂P, Zr₂Co, HfCo₂, FeGe, FeSi and Cr₃Si lay about 0.1 to 0.2 eV per atom above measured ones, but those of Pt's alloys with Cr or Fe (CrPt₃, FePt, FePt₃ and Fe₃Pt) lay about as far below.", "r²SCAN can give a metal moments that are too large, or that the real one lacks, and can choose the wrong order."], "structure": {"cell": {"a": 10.172, "b": 4.331, "c": 7.073, "beta": 132.58}, "sites": [["Y", "2a", 0, 0, 0], ["Y", "2a", 0.0818, 0, 0.5856], ["Co", "2a", 0.384, 0, 0.5977], ["Zn", "2a", 0.3775, 0, 0.1832], ["Zn", "2a", 0.7061, 0, 0.0095], ["Zn", "2a", 0.7124, 0, 0.4111]], "relaxed_in": "r²SCAN", "before_relaxation": {"source": "a calculated one from the Alexandria database", "space_group": "Cm", "cell": {"a": 9.987, "b": 4.249, "c": 6.937, "beta": 129.29}, "sites": [["Y", "2a", 0, 0, 0], ["Y", "2a", 0.1094, 0, 0.613], ["Co", "2a", 0.4065, 0, 0.6334], ["Zn", "2a", 0.3877, 0, 0.2268], ["Zn", "2a", 0.7126, 0, 0.0183], ["Zn", "2a", 0.7346, 0, 0.429]]}}, "values": {"formation_energy_eV_per_atom": -0.287, "energy_above_hull_meV_per_atom": 89, "cohesive_energy_eV_per_atom": 3.18, "band_gap_eV": 0.0, "states_at_fermi_level_per_eV_per_atom": 0.6, "unenhanced_sommerfeld_coefficient_mJ_per_K2_per_mol_of_atoms": 1.41, "density_g_per_cm3": 6.27, "volume_Å3_per_atom": 19.12, "magnetic_order": "antiferromagnetic", "kind_of_order_is_decided_in_this_method": true, "net_moment_μB_per_formula_unit": 0.0, "dimensions_of_bonding": 3, "is_polar": true, "nearest_neighbours_Å": {"Co–Zn": 2.51, "Zn–Zn": 2.52, "Y–Zn": 2.98, "Y–Co": 3.0}, "neighbours": {"Y1": "9 Zn at 2.98 to 3.18 Å, 3 Co (2 at 3.10 and 1 at 3.28 Å) and 2 Y at 3.55 and 3.63 Å", "Y2": "3 Co (2 at 3.00 and 1 at 3.02 Å), 9 Zn at 3.02 to 3.19 Å and 2 Y at 3.55 and 3.63 Å", "Co": "4 Zn (1 at 2.51, 2 at 2.52 and 1 at 2.89 Å) and 6 Y at 3.00 to 3.28 Å", "Zn1": "3 Zn (2 at 2.52 and 1 at 2.60 Å), 1 Co at 2.89 Å and 6 Y at 3.02 to 3.18 Å", "Zn2": "1 Co at 2.51 Å, 3 Zn (2 at 2.52 and 1 at 2.80 Å) and 6 Y at 2.98 to 3.19 Å", "Zn3": "2 Co at 2.52 Å, 2 Zn at 2.60 and 2.80 Å and 6 Y at 3.05 to 3.19 Å"}, "lowest_mixture_of_other_formulas": [{"formula": "YZn2", "space_group": "Imma", "share_of_atoms": 0.688, "formation_energy_eV_per_atom": -0.453, "structure_is_by_analogy": true}, {"formula": "Y3Co8", "space_group": "Im-3m", "share_of_atoms": 0.229, "formation_energy_eV_per_atom": -0.14, "structure_is_by_analogy": true}, {"formula": "YZn", "space_group": "Pm-3m", "share_of_atoms": 0.083, "formation_energy_eV_per_atom": -0.385, "structure_is_from": "the Materials Project"}], "energy_above_that_mixture_meV_per_atom": 89}, "run_times": {"relaxation_and_ground_state": ["The learned potential PET-OMat, first guess at the structure, which DFT may not use (6 atoms): 8 s on 4 vCPUs (Intel Xeon).", "r²SCAN single point, 3 runs (6 atoms): from 13 s (384 k-points, light settings) to 34 s (384 k-points, spin-polarised, light settings) on 4 vCPUs (AMD EPYC), summing to 65 s.", "r²SCAN single point, 8 runs (spin-polarised): from 21 s (12 atoms, 192 k-points, light settings) to 47 s (24 atoms, 96 k-points, light settings) on 16 vCPUs (AMD EPYC), summing to 4.1 min.", "r²SCAN relaxation, 2 runs (spin-polarised): 29 s (12 atoms, 180 k-points, 5 steps) and 44 s (6 atoms, 360 k-points, 8 steps) on 16 vCPUs (AMD EPYC).", "r²SCAN single point with band energies (12 atoms, 384 k-points, bands at 277 k-points, spin-polarised): 89 s on 16 vCPUs (AMD EPYC).", "Together these used 1.9 vCPU-hours."]}}